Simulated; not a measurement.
{"formula": "RbAuI2", "space_group": "R-3m", "property": "refractive index and optical absorption", "method": {"name": "r²SCAN+rVV10 by independent particles, moved to HSE06's gap, without excitons, local fields, phonons or spin–orbit coupling", "program": "dft", "known_error": "In our tests on 54 crystals with direct gaps over 1.2 eV, it missed the refractive index measured below the gap by 3% on average, while Abbe numbers were about a quarter too high, and absorption near the edge was often only half the measured."}, "notes": ["If p, d or f levels of Au and I form a band edge, spin–orbit coupling mixes them, which can brighten a weak or forbidden transition, though not one that parity forbids.", "The onsets rest on HSE06's gap, which is too narrow in such halides, and leave out excitons, which lower a real edge and so take back part of that error. In our tests on five, that gap lay from 1.5 eV under the measured edge of absorption to 0.3 above it.", "Coordinates of k are in the reciprocal axes of the conventional cell.", "The remaining notes are on the crystal's structure and ground state.", "In our tests on compounds of Rh, Ir, Pd, Pt or Au with oxygen or a halogen, the gap in r²SCAN+rVV10 was typically 30 to 50% narrower than HSE06's, which may itself be too wide.", "With spin–orbit coupling a gap in r²SCAN+rVV10 is usually too narrow, so it needn't be nearer the real one than the gap without."], "caution": "Some of these results are doubtful; see the notes after them.", "structure": {"cell": {"a": 5.75, "c": 24.418}, "sites": [["Rb", "3a", 0, 0, 0], ["Au", "3b", 0, 0, 0.5], ["I", "6c", 0, 0, 0.3955]], "relaxed_in": "r²SCAN+rVV10", "starting_structure": "a calculated one from the Alexandria database"}, "values": {"refractive_index_at_long_wavelengths": 1.68, "electronic_permittivity": 2.83, "refractive_index_at_589_nm": 1.73, "refractive_index_at_589_nm_by_polarisation": {"across c": 1.62, "along c": 1.93}, "birefringence_at_long_wavelengths": 0.274, "birefringence_at_589_nm": 0.31, "abbe_number": 23, "onset_of_direct_absorption_at_1_per_μm_eV": 4.68, "onset_above_band_gap_eV": 0.52, "onset_of_direct_absorption_at_10_per_μm_eV": 5.05, "direct_absorption_at_589_nm_per_μm": 0, "efficiency_of_an_ideal_solar_cell_0.5_μm_thick_by_direct_absorption_percent": 0.0}, "ground_state": {"method": "r²SCAN+rVV10", "program": "dft", "energy_above_hull_meV_per_atom": 169, "magnetic_order": "none"}, "notes_on_the_results": {"notes": ["Every transition is moved up by 0.77 eV, which makes the least direct gap 4.65 eV, as in HSE06. The band gap in HSE06 is 4.16 eV, and without phonons nothing is absorbed between the two.", "The transition across r²SCAN+rVV10's least direct gap, at a point near k = (0, 0, 0.25), is weak: its Kane energy 2|p|²/m is 0.36 eV, as a mean over polarisations (0.54 across c and 0.00 along c). That is summed over the 2 transitions within about 0.03 eV of the lowest. The first transition at that point whose mean Kane energy is 1 eV or more lies 0.56 eV higher.", "The polarisations' onsets lie close together: their spread, from where one reaches 1 per μm to where all do, is 0.05 eV.", "Up to 12 eV, the mean ε₂, smoothed by 0.1 eV, has peaks of 1.5 at 5.2 eV, 8.4 at 6.8 eV and 2.4 at 10.1 eV.", "Spin–orbit coupling, which is left out, narrows the least direct gap by 0.36 eV, and may move the onsets by as much.", "The remaining notes are on the crystal's structure and ground state.", "Another structure of this formula, one from our own calculations in space group I4/mcm, lies 127 meV per atom below the crystal."]}, "run_times": {"this_property": ["HSE06 single point with band energies (4 atoms, 25 k-points, bands at 4 k-points): 14 s on 16 vCPUs (Intel Xeon).", "r²SCAN+rVV10 single point with independent-particle optics (4 atoms, 108 k-points, 69 bands, k·p interpolation between the k-points): 61 s on 4 vCPUs (Intel Xeon).", "r²SCAN+rVV10 single point with independent-particle optics (4 atoms, 108 k-points, 1 k-point for the optics, 17 empty bands): 19 s on 4 vCPUs (Intel Xeon).", "Together these used 9.1 vCPU-minutes."]}}